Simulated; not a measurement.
{"formula": "Zr3InN", "space_group": "Cmcm", "property": "plasma frequency and Fermi velocity", "method": {"name": "r²SCAN", "program": "The DFT code and BoltzTraP2 26.3.1", "known_error": "In our tests on 28 metals, its plasma frequencies missed the measured ones by 13% in the median and were mostly too high, most of all in the magnets Fe and FeSn, at 1.7 and 2.6 times the measured."}, "notes": ["BoltzTraP2 interpolated the bands from 220 irreducible k-points. The sums over the Fermi surface are at 300 K, without spin–orbit coupling. The plasma frequency is Drude's, unscreened. All electrons are taken to have one mean free path λ, which isn't calculated. Correlations that make electrons heavier are left out."], "caution": "The crystal's structure or ground state is in some doubt; see the notes after the results.", "values": {"plasma_frequency_eV": 3.55, "rms_fermi_velocity_1e5_m_per_s": 4.34, "resistivity_times_mean_free_path_1e-16_ohm_m2": 17.7, "lowest_plasma_frequency_eV": 1.93, "highest_plasma_frequency_eV": 5.02, "resistivity_times_mean_free_path_along_best_axis_1e-16_ohm_m2": 9.34, "resistivity_times_mean_free_path_along_worst_axis_1e-16_ohm_m2": 51.0}, "structure": {"cell": {"a": 3.383, "b": 11.928, "c": 9.188}, "sites": [["Zr", "4c", 0, 0.0367, 0.25], ["Zr", "8f", 0, 0.379, 0.0372], ["In", "4c", 0, 0.7475, 0.25], ["N", "4a", 0, 0, 0]], "relaxed_in": "r²SCAN", "starting_structure": "a calculated one, made by putting other elements into a structure from the Materials Project or the Crystallography Open Database and relaxing it with the learned potential PET-OMat"}, "ground_state": {"method": "r²SCAN", "program": "dft", "energy_above_hull_meV_per_atom": 0, "magnetic_order": "none"}, "notes_on_the_results": {"notes": ["The plasma frequency is 5.02 eV along a, 2.97 along c and 1.93 along b, with a root mean square of 3.55. On their own k-mesh, these sums have 0.47 states per eV and atom at the Fermi level.", "The resistivity times λ is 9.34 × 10⁻¹⁶ Ω m² along a, 23.4 along c and 51.0 along b, with a harmonic mean of 17.7.", "The remaining notes are on the crystal's structure and ground state.", "Learned potentials relaxed some other structures of this formula and put them higher, and DFT didn't calculate them, so one may still be lower."]}, "run_times": {"this_property": ["r²SCAN single point with band energies, 3 runs (10 atoms, 288 k-points): from 7 s (bands at 88 k-points) to 11 s (bands at 220 k-points) on 16 vCPUs (AMD EPYC), summing to 28 s.", "BoltzTraP2, band interpolation and Boltzmann transport, 2 runs (10 atoms, 7 bands): 3 s (88 irreducible k-points) and 3 s (220 irreducible k-points) on 4 vCPUs (AMD EPYC).", "Together these used 7.9 vCPU-minutes."]}}